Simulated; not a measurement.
{"formula": "CrIr4", "space_group": "I4/m", "property": "magnetic ground state among collinear orders", "method": {"name": "r²SCAN", "program": "dft", "known_error": "On metals of V to Ni other than oxides and halides in our tests, it told rightly whether a magnet has a net moment or is an antiferromagnet in 82 of 96, made strong magnets' net moments 14% too large on average, and gave moments to 13 of 22 that have no magnetic order. Its competing phases and elements may have used any of our builds. Put on one zero, their energies agreed within 0.13 meV per atom in nine of ten, but about one magnetic run in fifty ended in another state."}, "notes": ["The moments are spins alone, and a site's is that within a sphere whose radius is about 0.4 of its atom's shortest bond.", "The values with spin–orbit coupling rest on a further run, with no atom moved and the spins started along c. All the others leave it out.", "r²SCAN puts the magnetic metals Cr, Fe and Co too low in energy beside many of their compounds, so one that has been made can seem unstable, most of all where that element is among its competing phases.", "Plain r²SCAN's moments in the antiferromagnetic metals that we tested were about right where the measured ones are large, but 1 to 2 μB too high where those are about 2 μB or less. Plain r²SCAN also gives moments, small or large, to many metals that have no magnetic order."], "caution": "Some of these results are doubtful; see the notes after them.", "values": {"magnetic_order": "antiferromagnetic", "kind_of_order_is_decided_in_this_method": true, "net_moment_μB_per_formula_unit": 0.0, "site_moments_μB": {"Cr": [2.49, -2.49], "Ir": [0.08, -0.08]}, "with_spin_orbit": {"sizes_of_spin_moments_μB": {"Cr": 2.49}}, "without_it_on_the_same_k_points": {"sizes_of_spin_moments_μB": {"Cr": 2.5}}, "list_of_orders": [{"order": "the ground state's order (spins opposed in none of the Cr–Cr pairs at 3.82 Å, all at 4.67 Å and none at 6.03 Å)", "energy_meV_per_magnetic_atom": -41}, {"order": "spins opposed in none of the Cr–Cr pairs at 3.82 Å, half at 4.67 Å and all at 6.03 Å", "energy_meV_per_magnetic_atom": -11.2}, {"order": "spins opposed in all of the Cr–Cr pairs at 3.82 Å, half at 4.67 Å and all at 6.03 Å", "energy_meV_per_magnetic_atom": -6.9}, {"order": "spins opposed in all of the Cr–Cr pairs at 3.82 Å, half at 4.67 Å and half at 6.03 Å", "energy_meV_per_magnetic_atom": -4.4}, {"order": "parallel spins", "energy_meV_per_magnetic_atom": 0}]}, "structure": {"cell": {"a": 6.032, "c": 3.83}, "sites": [["Cr", "2a", 0, 0, 0], ["Ir", "8h", 0.1987, 0.3971, 0]], "relaxed_in": "r²SCAN", "starting_structure": "a calculated one from the Alexandria database"}, "ground_state": {"method": "r²SCAN", "program": "dft", "energy_above_hull_meV_per_atom": 58}, "notes_on_the_results": {"notes": ["By their coarse meshes of k-points, the list's energies can be several meV off.", "Spins are parallel out to 3.83 Å, and opposed in all of the Cr–Cr pairs at 4.68 Å and in none at 6.03 Å. The spins form alternating (100) layers, 3.0 Å apart.", "This is the lowest state found from seven collinear starts. The list's distances and energies, per Cr, are from rougher runs with fewer k-points, on the structure relaxed from parallel spins. With the two compared states relaxed and with the full k-points, this state lies 48 meV per Cr below parallel spins. The list leaves out further states, from +1.0 up."]}}